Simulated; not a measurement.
{"formula": "LaMg2Ag3", "space_group": "P4/mmm", "property": "relaxed structure and formation energy", "method": {"name": "r²SCAN", "program": "dft", "known_error": "On alloys and other crystals with few anions or none in our tests, it missed measured formation enthalpies by 0.05 eV per atom and volumes by 1.5% on average. Its competing phases and elements may have used any of our builds. Put on one zero, their energies agreed within 0.13 meV per atom in nine of ten, but about one magnetic run in fifty ended in another state."}, "notes": ["A learned potential took the relaxation's first steps, and DFT finished it. No distortion of lower symmetry was looked for, except any that an order of spins or orbitals brings, so the crystal may be unstable against one.", "The hull is built from a list of measured and predicted phases of these elements, in the same method. Most of those were relaxed by a learned potential and then loosely by DFT, which in a few left the potential's cell as it was.", "In our tests the cohesive energies of 22 transition metals missed by 0.4 eV per atom on average, and a compound carries its elements' errors in proportion.", "The states at the Fermi level are averaged over about 0.1 eV.", "A label such as Ag1 counts that element's sites, in the structure's order.", "The formation energy is relative to double hcp La, hcp Mg and fcc Ag.", "Our list of phases has no other structure of this formula, so none was compared."], "values": {"formation_energy_eV_per_atom": -0.202, "energy_above_hull_meV_per_atom": 63, "cohesive_energy_eV_per_atom": 2.86, "band_gap_eV": 0.0, "states_at_fermi_level_per_eV_per_atom": 0.51, "unenhanced_sommerfeld_coefficient_mJ_per_K2_per_mol_of_atoms": 1.2, "density_g_per_cm3": 6.8, "volume_Å3_per_atom": 20.8, "magnetic_order": "none", "dimensions_of_bonding": 3, "is_polar": false, "nearest_neighbours_Å": {"Mg–Ag": 2.84, "La–Ag": 3.32}, "neighbours": {"La": "8 Ag at 3.32 Å and 4 La at 3.37 Å", "Mg": "8 Ag (4 at 2.84 and 4 at 2.89 Å) and 5 Mg (1 at 3.28 and 4 at 3.37 Å)", "Ag1": "8 Mg at 2.89 Å and 6 Ag (2 at 3.19 and 4 at 3.37 Å)", "Ag2": "4 Mg at 2.84 Å, 5 Ag (1 at 3.19 and 4 at 3.37 Å) and 4 La at 3.32 Å"}, "shortest_distances_of_other_pairs_Å": {"La–Mg": 3.86}, "lowest_mixture_of_other_formulas": [{"formula": "LaMg2Ag4", "space_group": "I4/mmm", "share_of_atoms": 0.778, "formation_energy_eV_per_atom": -0.273, "structure_is_from": "OQMD"}, {"formula": "LaMg2Ag", "space_group": "Cmcm", "share_of_atoms": 0.222, "formation_energy_eV_per_atom": -0.238, "structure_is_from": "OQMD"}], "energy_above_that_mixture_meV_per_atom": 63}, "structure": {"cell": {"a": 3.366, "c": 11.01}, "sites": [["La", "1a", 0, 0, 0], ["Mg", "2g", 0, 0, 0.3509], ["Ag", "1d", 0.5, 0.5, 0.5], ["Ag", "2h", 0.5, 0.5, 0.2103]], "relaxed_in": "r²SCAN", "before_relaxation": {"source": "a calculated one from the Alexandria database", "space_group": "P4/mmm", "cell": {"a": 3.427, "c": 10.913}, "sites": [["La", "1a", 0, 0, 0], ["Mg", "2g", 0, 0, 0.3499], ["Ag", "1d", 0.5, 0.5, 0.5], ["Ag", "2h", 0.5, 0.5, 0.209]]}}, "notes_on_the_results": {"notes": ["No lower state came from starting with parallel or opposed spins. The first, coarse run had moments, which died in the relaxation."]}, "run_times": {"relaxation_and_ground_state": ["The learned potential PET-MAD, first guess at the structure, which DFT may not use (6 atoms): 12 s on 4 vCPUs (AMD EPYC).", "r²SCAN single point, 10 runs: from 7 s (6 atoms, 256 k-points, spin-polarised, light settings) to 44 s (12 atoms, 128 k-points, spin-polarised, light settings) on 4 vCPUs (AMD EPYC), summing to 2.7 min.", "r²SCAN relaxation, 3 runs (6 atoms): from 10 s (726 k-points, 4 steps) to 14 s (288 k-points, spin-polarised, 5 steps) on 16 vCPUs (AMD EPYC), summing to 36 s.", "r²SCAN single point with band energies (6 atoms, 384 k-points, bands at 164 k-points): 12 s on 4 vCPUs (AMD EPYC).", "Together these used 22 vCPU-minutes."]}}